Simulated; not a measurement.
{"step": "MoCp(CO)2(NO)* → MoCp(CO)(NO)* + CO*", "covered_by": "(Cp)*, 3 in the cell, or 1.7 a nm²", "abbreviations": {"Cp": "cyclopentadienyl, C5H5"}, "face": "Mo(110)", "about": "Part of a network of reactions for the thermal atomic layer deposition of Mo on itself. The slab was cut from the crystal at rev-vdW-DF2's lattice (a = 3.149 Å), and is 6.7 Å thick, with its lowest 50% of atoms held. In rev-vdW-DF2's tests of this slab with Cl, CO and an adatom, a finer k-mesh than the energies' moved an energy of adsorption by up to 0.03 eV (1.5%), a wider cell (where the site was the same) by 0.02 eV (0.8%), and more held layers by 0.02 eV (0.9%), where the percentages are of those energies' mean size. ", "method": "Plane-wave PAW DFT in our DFT code. rev-vdW-DF2 made the structures and vibrations, from starts that learned potentials proposed, and r²SCAN+rVV10, optB88-vdW and RPBE are single points on those structures. optB88-vdW is close kin to rev-vdW-DF2, so their agreement shows little. RPBE has no dispersion, so it binds large fragments too weakly, to the slab and to each other. A star marks what is adsorbed. Energies are electronic, with no zero-point energy unless they say so. PET-MAD ran with D3 dispersion. The slab is Mo100, with its lowest 50 atoms held, in a cell of 1.75 nm² by 25 Å, with a dipole correction. Its k-mesh is 2×2 shifted for structures and 3×3 for energies, which are extrapolated from a Gaussian smearing of 0.2 eV. Each energy had a search for lower electronic states. rev-vdW-DF2's also tested for a magnet, and the other methods have spin only where it found one. In a bond or a structure the slab's atoms are marked (s) and the layer's (l), and z is from the slab's highest atom under the layer alone. Atoms count as bonded within 1.22 times the sum of their covalent radii plus 0.1 Å, and hollows of different stacking aren't told apart. Wavenumbers are with the slab held still, so by the reduced mass the stretch of a bond to one of its atoms is too low, by up to about half where that atom is much the lighter. The layer is held still too, so the stretch of a heavy atom's bond to one of its light atoms can be several times too low. The layer's copies are spectators, and whatever the equation names is added to them. Every structure has that same count, which stay whole on the slab but are arranged anew, and its energy is taken against the layer alone, as its own search arranged it, which needn't be the lowest way. What is added can squeeze the spectators into the rest of a small cell, which can cost more than on a wide face at this coverage. Only a metal atom that is added, bare or in a complex, may bond to spectators, and not if one of its ligands is their like. Any other bond to one counts as another species, and so as another step. Whether such a layer would form, or last at a process's temperature, isn't tested here. Each reactant and product is at its lowest found, in a cell of its own with the whole layer. But MoCp(CO)2(NO)* was sought by landing the free molecule, so a lower form may lie behind a barrier. A path may pass through such a form, and the values still count from the given one.", "the_layer_alone_in_rev-vdW-DF2": {"copies_by_their_bonds": {"C to 1 Mo; C to 2 Mo (×4)": 3}}, "search": "The learned potential PET-MAD began 18 scans and 40 guesses with the bonds half made, tried tops in 64 further arrangements of the spectators, and refined the lowest. DFT tried 3 of its lowest paths, and a lower one may exist. Moves between sites, of the spectators too, are taken to be faster than the step.", "known_errors": ["Against 15 barriers of small molecules on Ru, Rh, Ir and NiAl, derived from measurements (three are those of functionals that match molecular beams, one of them RPBE), the mean absolute error was 0.41 eV (46% of the mean size) in rev-vdW-DF2, 0.50 (55%) in r²SCAN+rVV10, 0.35 (39%) in optB88-vdW and 0.16 (18%) in RPBE. On average rev-vdW-DF2 put the 7 from the gas 0.56 eV (77%) too low, the 5 splittings on the surface 0.29 eV (31%) too low and the 3 recombinations 0.28 eV (22%) too high. In rev-vdW-DF2, 29 differences between them of over 0.2 eV (0.87 on average) were 58% off, and 86% had the right sign. So rev-vdW-DF2 missed our pass mark (0.2 eV and 25%, with differences under 50% off and 85% right in sign). RPBE met it. Trends between faces are barely tested. No measured case had a halogen, a precursor or a large ligand, or was on Mo or a silicide.", "In all 26 whole reactions that were checked against tabulated enthalpies (of metal halides, carbonyls and RuO₄), all four methods put the way from the gaseous precursor to the film too far uphill, by a mean 1.6 to 1.9 eV a molecule (47% to 57% of the mean size). Their spread doesn't show this error, and how it's shared among the steps is unknown.", "That check is of clean faces. Among spectators only two values were checked, water's binding among O on Ru and CO's barrier to burning among O on Rh (with 0.44 of a layer, against the measured 0.5), and the mean absolute error was 0.18 eV (20% of the mean size) in rev-vdW-DF2, 0.33 (37%) in r²SCAN+rVV10, 0.18 (21%) in optB88-vdW and 0.27 (30%) in RPBE. These are too few for a pass.", "A lower arrangement may exist. A fragment that is no step's reactant has seldom had such a start.", "Of 161 random states and tops on covered faces, a search twice as long from another seed found one lower by over 0.1 eV for 29 (18%), by 1.12 eV at most, and only a higher one for 25. It found one for 1 of the 2 that had none.", "In 14 random cases with no spin in the narrower cells, VASP's r²SCAN+rVV10 gave the saddles' heights over their two ends within 0.008 eV of this program's on average (1.0% of their mean size), and 0.04 eV at worst."], "outcome": "The top is a saddle that was converged on DFT's forces, with a negative curvature along its mode. DFT relaxations from its two sides gave the structures before and after it. Those could stop at 0.05 eV/Å, so either may be a shelf and no true minimum.", "top_above_the_reactants_eV": {"covered": {"rev-vdW-DF2": 0.49, "r²SCAN+rVV10": 0.47, "optB88-vdW": 0.49, "RPBE": 0.34, "range": "0.15 eV, 34% of their mean size (0.02 eV without RPBE)"}}, "top_above_the_free_molecule_eV": {"covered": {"rev-vdW-DF2": -5.81, "r²SCAN+rVV10": -6.49, "optB88-vdW": -5.69, "RPBE": -2.94, "range": "3.55 eV, 68% of their mean size (0.80 eV without RPBE)", "signs": "agree"}, "clean": {"rev-vdW-DF2": -5.59, "r²SCAN+rVV10": -6.23, "optB88-vdW": -5.42, "RPBE": -2.91}}, "rise_of_the_top_from_the_clean_face_eV": {"rev-vdW-DF2": -0.22, "r²SCAN+rVV10": -0.26, "optB88-vdW": -0.26, "RPBE": -0.02, "range": "0.24 eV, 126% of their mean size (0.04 eV without RPBE)", "signs": "too near zero to tell"}, "entrance": "PET-MAD pressed the molecule through the layer onto the slab and lifted it off in several ways, and DFT relaxed only the highest point of the lowest one or two, with the height of its centre held and springs that keep its bonds from stretching far, which can raise it. A point whose layer then moved by over 0.8 Å is passed over, so the easiest way in may be lower. It lay 4.5 Å from the slab, and at -0.31 eV against the free molecule in rev-vdW-DF2. So no clear barrier over the gas was seen, but the potential may hide one further in.", "rates": {"about": "By transition-state theory, at kT/h over the highest in free energy of the top and the two sides, with no tunnelling, diffusion or count of equivalent paths. Where two fragments meet, a constant is per site, and is to be multiplied by both coverages. The adsorbate's atoms vibrate harmonically on a rigid slab, with imaginary modes and those under 50 cm⁻¹ raised to that, which understates the entropy of what is loosely bound. They leave out the layer's own vibrations and the entropy of its arrangements. The products apart have no energy here, so no rise to them is counted.", "°C": [200, 300, 400], "forward": {"rev-vdW-DF2_zero_point_change_to_the_top_eV": -0.02, "rev-vdW-DF2_prefactor_over_the_top_at_300_°C_per_s": "9.2e+12", "log10_rate_constant_per_s": {"rev-vdW-DF2": [7.9, 8.8, 9.5], "r²SCAN+rVV10": [8.1, 9.0, 9.6], "optB88-vdW": [7.9, 8.8, 9.5], "RPBE": [9.5, 10.1, 10.6], "range": [1.6, 1.3, 1.1], "range_without_RPBE": [0.2, 0.2, 0.1]}}, "from_the_gas": {"about": "Of an ideal gas that is trapped at every collision, and then either leaves or takes this step, on 15 sites a nm². It assumes a free way to where the path begins, which may be a ready hole in the layer, so the real chance may be orders of magnitude lower.", "collisions_per_site_and_s_at_10_Pa": [5100.0, 4700.0, 4300.0], "log10_chance_per_collision_if_the_way_in_is_free": {"rev-vdW-DF2": [0.0, 0.0, 0.0], "r²SCAN+rVV10": [0.0, 0.0, 0.0], "optB88-vdW": [0.0, 0.0, 0.0], "RPBE": [0.0, 0.0, 0.0], "range": [0.0, 0.0, 0.0], "range_without_RPBE": [0.0, 0.0, 0.0]}}}, "in_rev-vdW-DF2": {"apart": {"MoCp(CO)2(NO)*": "Mo to 3 Mo; C to 3 Mo (×2); O to 2 Mo (×2); O to 1 Mo; N to 3 Mo"}, "along_the_path": {"before": {"eV_against_the_top_on_the_structures_mesh": -0.23, "parting_Mo1–C14_Å": 2.17, "bonded": "Mo to 4 Mo; C to 3 Mo (×2); O to 1 Mo (×2); N to 3 Mo; O to 2 Mo"}, "top": {"eV_against_the_top_on_the_structures_mesh": 0.0, "parting_Mo1–C14_Å": 2.62, "bonded": "Mo to 4 Mo; C to 3 Mo; O to 1 Mo (×2); C to 2 Mo; N to 3 Mo; O to 2 Mo"}, "after": {"eV_against_the_top_on_the_structures_mesh": -0.54, "parting_Mo1–C14_Å": 3.52, "bonded": "Mo to 4 Mo; C to 3 Mo; O to 1 Mo (×2); C to 2 Mo; N to 3 Mo; O to 2 Mo"}}, "at_the_top": {"bonds_to_the_slab_Å": {"Mo1–Mo(s)": [2.6, 2.91, 3.07, 3.16], "C12–Mo(s)": [2.17, 2.27, 2.32], "O13–Mo(s)": [2.1], "C14–Mo(s)": [1.99, 2.31], "O15–Mo(s)": [2.45], "N16–Mo(s)": [2.0, 2.15, 2.44], "O17–Mo(s)": [2.09, 2.34]}, "own_bonds_Å": {"Mo1–C2": 2.32, "Mo1–C4": 2.35, "C2–C4": 1.43, "Mo1–C6": 2.37, "C4–C6": 1.42, "Mo1–C8": 2.36, "C6–C8": 1.43, "Mo1–C10": 2.33, "C2–C10": 1.42, "C8–C10": 1.42, "Mo1–C12": 2.09, "C12–O13": 1.33, "Mo1–C14": 2.62, "C14–O15": 1.23, "Mo1–N16": 2.09, "N16–O17": 1.47}, "bader_charge_e": -2.86, "bader_charges_e": {"Mo1": 1.12, "C2": -0.12, "C4": -0.13, "C6": -0.12, "C8": -0.13, "C10": -0.12, "C12": -0.17, "O13": -1.09, "C14": 0.21, "O15": -1.16, "N16": -0.79, "O17": -0.73}, "work_function_eV": {"the_layer_alone": 3.71, "with_it": 3.68}, "wavenumbers_cm-1": "48i 56 62 78 135 141 153 159 197 237 255 303 318 332 335 346 355 375 382 396 451 484 527 579 586 590 690 786 808 811 819 822 878 894 993 1000 1042 1053 1107 1114 1244 1341 1353 1409 1416 1501 3133 3136 3150 3155 3162", "to_the_nearest_spectators_Å": ["O17–H(l) 2.37", "O15–H(l) 2.61", "O15–H(l) 2.68"], "structure_Å": "Mo1 0.00 0.00 2.11; C2 -0.14 -1.07 4.17; H3 -0.35 -2.14 4.19; C4 1.16 -0.47 4.10; H5 2.10 -1.02 4.07; C6 1.00 0.94 4.05; H7 1.79 1.68 3.98; C8 -0.41 1.22 4.09; H9 -0.86 2.21 4.04; C10 -1.10 -0.02 4.17; H11 -2.18 -0.15 4.16; C12 0.67 -1.87 1.47; O13 0.63 -3.09 1.99; C14 0.59 2.49 1.51; O15 0.36 3.45 2.25; N16 -1.88 0.14 1.22; O17 -3.30 0.04 1.57; Mo(s) -1.44 1.61 -0.07; Mo(s) -0.75 -1.10 -0.12; Mo(s) 1.34 1.46 -0.02; Mo(s) 2.05 -1.11 -0.02; Mo(s) 0.29 -3.62 -0.01; Mo(s) 0.25 4.09 -0.12; Mo(s) -3.41 -1.23 -0.08; Mo(s) -4.21 1.41 -0.09; H(l) -5.51 -0.21 2.40; H(l) 1.54 5.75 2.65; H(l) -1.88 4.90 2.44"}}, "doubts": ["Some of these results are doubtful; see the notes after them."], "notes_on_the_results": {"doubts": ["In rev-vdW-DF2 1 of 4 starts of MoCp(CO)2(NO)* didn't stay as they were. The lowest of those became MoCpN(CO)2* + O*, 3.70 eV below the given state, which may be short-lived.", "On PET-MAD 10 of 56 starts of MoCp(CO)2(NO)* broke up, so it may split where it reaches the slab, as most of those starts put it in a ready hole in the layer. Its state is only the lowest that stayed whole."]}, "run_times": ["a search for a fragment's layers with the learned potential PET-MAD (190 atoms): 2,971 s on 16 vCPUs (AMD EPYC).", "anneals by molecular dynamics, and relaxations with a learned potential, and not DFT (130 atoms): 124 s on one shared H100.", "relaxations with a learned potential, and not DFT (130 atoms): 2 s on one shared H100.", "rev-vdW-DF2 relaxation of a slab in our DFT code, 4 runs (130 atoms): 155 to 189 s each on 16 vCPUs (AMD EPYC).", "rev-vdW-DF2 single point on a slab in our DFT code, with a search for lower electronic states, 2 runs (130 atoms): 88 to 773 s each on 16 vCPUs (AMD EPYC).", "a search for a fragment's poses with the learned potential PET-MAD (117 atoms): 1,291 s on 16 vCPUs (AMD EPYC).", "a search for a step's saddles with the learned potential PET-MAD, 2 runs (117 to 147 atoms): 1,773 to 5,550 s each on 16 vCPUs (AMD EPYC, Intel Xeon).", "a search for a fragment's poses among spectators with the learned potential PET-MAD (147 atoms): 2,170 s on 16 vCPUs (AMD EPYC).", "rev-vdW-DF2 search for a saddle and its ends in our DFT code, with the learned potential PET-MAD choosing the steps (147 atoms): 2,668 s on 16 vCPUs (AMD EPYC).", "r²SCAN+rVV10 single point on a slab in our DFT code, with a search for lower electronic states, 2 runs (130 to 147 atoms): 260 to 442 s each on 16 vCPUs (AMD EPYC).", "optB88-vdW single point on a slab in our DFT code, with a search for lower electronic states, 2 runs (130 to 147 atoms): 120 to 379 s each on 16 vCPUs (AMD EPYC, Intel Xeon).", "RPBE single point on a slab in our DFT code, with a search for lower electronic states, 2 runs (130 to 147 atoms): 71 to 97 s each on 16 vCPUs (AMD EPYC).", "a run of our DFT code that needed more memory (147 atoms): 528 s on 16 vCPUs (Intel Xeon).", "rev-vdW-DF2 single point on a slab in our DFT code, with a search for lower electronic states (147 atoms): 283 s on 32 vCPUs (AMD EPYC).", "rev-vdW-DF2 force constants of an adsorbate by finite differences in our DFT code, 3 runs (147 atoms): 1,019 to 1,754 s each on 16 vCPUs (AMD EPYC)."]}